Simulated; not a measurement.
{"formula": "Sc4BCl6", "space_group": "Pbam", "property": "Bader charges", "method": {"name": "r²SCAN, with Bader's analysis of the density", "program": "our DFT code", "known_error": "In our tests on over 100 crystals, our DFT code's and VASP's mean charges of an element differed by 0.01 e in the median, and by about 0.3 e at most, in perchlorates, where our DFT code's match a calculation with all the electrons."}, "notes": ["A Bader charge is not an oxidation state: in a salt it's usually smaller, and in an alloy it also counts how the atoms share the space.", "Our own script averages the atoms' charges, and gives any maximum of the density on a bond between two like atoms of a non-metal or metalloid to those atoms.", "Electrons between the atoms, as in an electride, count as an atom's unless the density has a maximum there."], "structure": {"cell": {"a": 11.987, "b": 12.188, "c": 3.6}, "sites": [["Sc", "4g", 0.1311, 0.1412, 0], ["Sc", "4h", 0.0993, 0.9108, 0.5], ["B", "2a", 0, 0, 0], ["Cl", "4g", 0.218, 0.805, 0], ["Cl", "4h", 0.0341, 0.2577, 0.5], ["Cl", "4h", 0.2422, 0.5569, 0.5]], "relaxed_in": "r²SCAN", "starting_structure": "a measured one from the Crystallography Open Database"}, "values": {"mean_charges_e": {"Sc": 1.73, "B": -2.35, "Cl": -0.76}, "mean_basin_volumes_Å3": {"Sc": 10.6, "B": 21.6, "Cl": 29.0}}, "ground_state": {"method": "r²SCAN", "program": "our DFT code", "energy_above_hull_meV_per_atom": 0, "magnetic_order": "none"}, "notes_on_the_results": {"notes": ["The basins leave out 10% of the cell, where the density is under 0.001 electrons per bohr³.", "The remaining notes are on the crystal's structure and ground state.", "The ground state's Fermi level lies about 0.2 eV above a gap of about 0.5 eV, with 2 electrons between them for every 22 atoms."]}, "run_times": {"this_property": ["Our DFT code, r²SCAN single point with Bader charges (22 atoms, 162 k-points): 17 s on 16 vCPUs (AMD EPYC)."]}}